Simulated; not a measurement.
{"formula": "Ag6SnF12", "space_group": "R-3", "property": "electric field gradients and quadrupole couplings", "method": {"name": "r²SCAN", "program": "dft", "known_error": "In our tests on 74 crystals, none a known magnet or with a U, 83 quadrupole couplings lay typically 10% from the measured ones, but small ones can be far off, and in four salts with nearly degenerate d orbitals Fe's Mössbauer splittings were mostly 1.6 to 3 times too large."}, "notes": ["The gradients are for atoms at rest. Vzz is the tensor's principal value of largest size. A site's number counts its element's sites in the structure's order.", "Spin–orbit coupling is left out, which can move the gradients at and beside Sn. In our tests it moved some heavy elements' by next to nothing, and Bi's in Bi₂Se₃ by over half.", "The gradients are those of the magnetic state, whose order, uneven filling of the orbitals or slight distortion can give a site a gradient or an asymmetry that the structure's symmetry forbids. Where it makes a site's atoms differ, the largest is given.", "The remaining notes are on the crystal's structure and ground state.", "Without a U, r²SCAN can turn an insulating oxide or halide with moments into a metal.", "r²SCAN can give a metal moments that are too large, or that the real one lacks, and can choose the wrong order."], "caution": "Some of these results are doubtful; see the notes after them.", "values": {"sites": {"Ag": {"Vzz_1e21_V_per_m2": 2.73, "asymmetry": 0.27, "Vzz_axis": "at right angles to c"}, "Sn": {"Vzz_1e21_V_per_m2": 1.88, "asymmetry": 0.0}, "F1": {"Vzz_1e21_V_per_m2": 6.24, "asymmetry": 0.47}, "F2": {"Vzz_1e21_V_per_m2": 10.5, "asymmetry": 0.14}}}, "structure": {"cell": {"a": 10.101, "c": 9.754}, "sites": [["Ag", "18f", 0.0389, 0.2474, 0.6463], ["Sn", "3a", 0, 0, 0], ["F", "18f", 0.0194, 0.2312, 0.3974], ["F", "18f", 0.0547, 0.1826, 0.8866]], "relaxed_in": "r²SCAN", "starting_structure": "a calculated one from the Open Quantum Materials Database"}, "ground_state": {"method": "r²SCAN", "program": "dft", "energy_above_hull_meV_per_atom": 5, "magnetic_order": "ferromagnetic"}, "notes_on_the_results": {"notes": ["By Löwdin's projections, Ag's d orbitals hold 9.74 electrons, and dxy + dx²−y² − (dxz + dyz)/2 − dz² is +0.05, with z along the axis of Vzz. These counts move charge from anions to cations, so they compare only between sites with like neighbours, and to about 0.03 electron. A positive imbalance makes Vzz more positive, but uneven p orbitals, which aren't counted, often outweigh it.", "At Sn, F1 and F2, a coarser mesh of k-points may change the gradient by up to a quarter, or by 0.04 × 10²¹ V/m² where it is small.", "The remaining notes are on the crystal's structure and ground state.", "The ground state's Fermi level lies about 0.3 eV below a gap of about 1.3 eV, with 2 holes between them for every 19 atoms."]}, "run_times": {"this_property": ["r²SCAN single point with electric field gradients, 2 runs (19 atoms, spin-polarised): 39 s (320 k-points) and 92 s (800 k-points) on 16 vCPUs (AMD EPYC).", "r²SCAN single point (19 atoms, 324 k-points, spin-polarised): 50 s on 16 vCPUs (AMD EPYC).", "Together these used 48 vCPU-minutes."]}}